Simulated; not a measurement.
{"material": "amorphous Ta₀.₆Si₀.₄O₂.₃ on 4H-SiC", "family": "amorphous insulators on GaN and silicon carbide", "design": {"channel": "4H-SiC", "host": "Ta", "guest": "Si", "share": 0.4, "nitrogen": 0}, "what": "one periodic stack of amorphous Ta₀.₆Si₀.₄O₂.₃ and 4H-SiC(0001), with two interfaces", "formula": "Ta18C120H24O81Si132", "method": "Quenched from the melt with the learned potential PET-MAD, and partly relaxed in r²SCAN with the channel's inner planes held. The barriers use this stack's line-up, HSE06 edges for the channel, and dielectric-dependent PBE0 edges for the vibrating glass. The channel is two mirrored halves, whose backs are capped with hydrogen and face each other across a gap.", "check_against_measurements": {"summary": "Barriers for holes were compared with 18 photoemission values from three groups, mostly of simple oxides on GaN. A change of insulator within one group's values was 0.63 eV off, against 1.03 eV for predicting no change, but among the metal oxides alone it was hardly better than predicting no change. Barriers for electrons failed the same check (1.6 eV off, no better than no change), and oxynitrides, the interface's own dipole and the other properties are unchecked.", "properties": {"barrier for holes": {"bar": "missed, with an error in a change of 0.63 eV, where 0.5 was allowed and predicting no change gives 1.03", "least_change_taken_as_resolved": "0.65 eV"}}, "failed": {"barrier for electrons": "an error in a change of 1.63 eV, against a bar of 0.50 and 1.60 for predicting no change"}}, "known_limit": "Against 12 measured cases on GaN and SiC, ten of this method's conduction edges were within about 0.8 eV, as often high as low. MgO's was about 3 eV too low, and that of an oxide of Al and Ti 1.5 eV too high. So a change in the barrier for electrons between insulators was no better than predicting none.", "caveats": ["By our own rule, a cell is partly crystallised if its cations' strongest Bragg peak is over half a perfect crystal's. Glassy ones have 0.15 to 0.4 of it, and some lie between.", "The hybrid's gaps of these glasses can miss those of real films by about 2 eV either way. Silica's is 9.9 eV against a measured 8.9 (Afanas'ev and Stesmans, 2000), and MgO's barriers on GaN are 2.3 eV for holes and 0.1 for electrons, against a measured 1.2 and 2.8 (Supardan and colleagues, 2019)."], "quench_ps": 13.8, "partly_crystallised": false, "strongest_bragg_peak_of_the_cations": 0.226, "barriers_ev": {"electrons": 0.923, "holes": 2.317}, "r2scan_gap_at_one_k_point_ev": 2.725, "largest_force_left_ev_angstrom": 0.107, "structure_from_learned_potential": {"lattice_angstrom": [[9.228, 5.328, 0.0], [-9.228, 5.328, 0.0], [0.0, 0.0, 45.956]], "sites_fractional": [["Si", 0.9991, 0.5004, 0.5937], ["Si", 0.1636, 0.828, 0.5976], ["Si", 0.0019, 0.0052, 0.5947], ["Si", 0.1649, 0.3346, 0.5951], ["Si", 0.3308, 0.6664, 0.5969], ["Si", 0.3297, 0.17, 0.5953], ["Si", 0.5001, 0.4985, 0.5972], ["Si", 0.6726, 0.8429, 0.5984], ["Si", 0.4959, 0.0095, 0.5991], ["Si", 0.6718, 0.3367, 0.5945], ["Si", 0.8342, 0.67, 0.5966], ["Si", 0.8332, 0.1694, 0.5951], ["C", 0.1662, 0.6659, 0.5818], ["C", 0.3283, 0.9998, 0.5838], ["C", 0.1665, 0.1703, 0.5811], ["C", 0.3352, 0.5018, 0.5831], ["C", 0.5003, 0.8391, 0.586], ["C", 0.5024, 0.3343, 0.5826], ["C", 0.6659, 0.6701, 0.5845], ["C", 0.8339, 0.0041, 0.582], ["C", 0.6652, 0.1667, 0.5824], ["C", 0.8347, 0.505, 0.5815], ["C", 0.0007, 0.835, 0.5832], ["C", 0.9985, 0.3341, 0.5813], ["Si", 0.1667, 0.6666, 0.5412], ["Si", 0.3323, 0.9995, 0.5421], ["Si", 0.1666, 0.1672, 0.5408], ["Si", 0.3339, 0.5005, 0.5418], ["Si", 0.5003, 0.8349, 0.5429], ["Si", 0.5004, 0.3336, 0.5414], ["Si", 0.6663, 0.6675, 0.5423], ["Si", 0.833, 0.0007, 0.5413], ["Si", 0.6657, 0.1657, 0.5414], ["Si", 0.8336, 0.5012, 0.5409], ["Si", 0.0003, 0.8333, 0.5418], ["Si", 0.9997, 0.3331, 0.5408], ["C", 0.1667, 0.5, 0.5279], ["C", 0.3333, 0.8333, 0.5279], ["C", 0.1667, 1.0, 0.5279], ["C", 0.3333, 0.3333, 0.5279], ["C", 0.5, 0.6667, 0.5279], ["C", 0.5, 0.1667, 0.5279], ["C", 0.6667, 0.5, 0.5279], ["C", 0.8333, 0.8333, 0.5279], ["C", 0.6667, 1.0, 0.5279], ["C", 0.8333, 0.3333, 0.5279], ["C", 0.0, 0.6667, 0.5279], ["C", 0.0, 0.1667, 0.5279], ["Si", 0.1667, 0.5, 0.4867], ["Si", 0.3333, 0.8333, 0.4867], ["Si", 0.1667, 1.0, 0.4867], ["Si", 0.3333, 0.3333, 0.4867], ["Si", 0.5, 0.6667, 0.4867], ["Si", 0.5, 0.1667, 0.4867], ["Si", 0.6667, 0.5, 0.4867], ["Si", 0.8333, 0.8333, 0.4867], ["Si", 0.6667, 1.0, 0.4867], ["Si", 0.8333, 0.3333, 0.4867], ["Si", 0.0, 0.6667, 0.4867], ["Si", 0.0, 0.1667, 0.4867], ["C", 0.1667, 0.6667, 0.473], ["C", 0.3333, 0.0, 0.473], ["C", 0.1667, 0.1667, 0.473], ["C", 0.3333, 0.5, 0.473], ["C", 0.5, 0.8333, 0.473], ["C", 0.5, 0.3333, 0.473], ["C", 0.6667, 0.6667, 0.473], ["C", 0.8333, 0.0, 0.473], ["C", 0.6667, 0.1667, 0.473], ["C", 0.8333, 0.5, 0.473], ["C", 0.0, 0.8333, 0.473], ["C", 0.0, 0.3333, 0.473], ["Si", 0.1667, 0.6667, 0.4319], ["Si", 0.3333, 0.0, 0.4319], ["Si", 0.1667, 0.1667, 0.4319], ["Si", 0.3333, 0.5, 0.4319], ["Si", 0.5, 0.8333, 0.4319], ["Si", 0.5, 0.3333, 0.4319], ["Si", 0.6667, 0.6667, 0.4319], ["Si", 0.8333, 0.0, 0.4319], ["Si", 0.6667, 0.1667, 0.4319], ["Si", 0.8333, 0.5, 0.4319], ["Si", 0.0, 0.8333, 0.4319], ["Si", 0.0, 0.3333, 0.4319], ["C", 1.0, 0.5, 0.4184], ["C", 0.1667, 0.8333, 0.4184], ["C", 0.0, 0.0, 0.4184], ["C", 0.1667, 0.3333, 0.4184], ["C", 0.3333, 0.6667, 0.4184], ["C", 0.3333, 0.1667, 0.4184], ["C", 0.5, 0.5, 0.4184], ["C", 0.6667, 0.8333, 0.4184], ["C", 0.5, 1.0, 0.4184], ["C", 0.6667, 0.3333, 0.4184], ["C", 0.8333, 0.6667, 0.4184], ["C", 0.8333, 0.1667, 0.4184], ["Si", 1.0, 0.5, 0.3772], ["Si", 0.1667, 0.8333, 0.3772], ["Si", 0.0, 0.0, 0.3772], ["Si", 0.1667, 0.3333, 0.3772], ["Si", 0.3333, 0.6667, 0.3772], ["Si", 0.3333, 0.1667, 0.3772], ["Si", 0.5, 0.5, 0.3772], ["Si", 0.6667, 0.8333, 0.3772], ["Si", 0.5, 1.0, 0.3772], ["Si", 0.6667, 0.3333, 0.3772], ["Si", 0.8333, 0.6667, 0.3772], ["Si", 0.8333, 0.1667, 0.3772], ["C", 0.1667, 0.6667, 0.3634], ["C", 0.3333, 0.0, 0.3634], ["C", 0.1667, 0.1667, 0.3634], ["C", 0.3333, 0.5, 0.3634], ["C", 0.5, 0.8333, 0.3634], ["C", 0.5, 0.3333, 0.3634], ["C", 0.6667, 0.6667, 0.3634], ["C", 0.8333, 0.0, 0.3634], ["C", 0.6667, 0.1667, 0.3634], ["C", 0.8333, 0.5, 0.3634], ["C", 0.0, 0.8333, 0.3634], ["C", 0.0, 0.3333, 0.3634], ["H", 0.1667, 0.6667, 0.3402], ["H", 0.3333, 0.0, 0.3402], ["H", 0.1667, 0.1667, 0.3402], ["H", 0.3333, 0.5, 0.3402], ["H", 0.5, 0.8333, 0.3402], ["H", 0.5, 0.3333, 0.3402], ["H", 0.6667, 0.6667, 0.3402], ["H", 0.8333, 0.0, 0.3402], ["H", 0.6667, 0.1667, 0.3402], ["H", 0.8333, 0.5, 0.3402], ["H", 0.0, 0.8333, 0.3402], ["H", 0.0, 0.3333, 0.3402], ["Si", 0.0008, 0.5081, 0.0005], ["Si", 0.1676, 0.8364, 0.0007], ["Si", 0.0017, 0.0041, 0.0001], ["Si", 0.1663, 0.3408, 0.9997], ["Si", 0.3312, 0.6682, 0.0011], ["Si", 0.3271, 0.1684, 0.9985], ["Si", 0.502, 0.498, 0.9989], ["Si", 0.6635, 0.8313, 0.9988], ["Si", 0.4956, 0.0003, 0.9995], ["Si", 0.667, 0.3361, 0.0], ["Si", 0.8332, 0.6683, 0.0012], ["Si", 0.8323, 0.168, 0.9995], ["C", 0.1671, 0.6706, 0.0151], ["C", 0.3322, 0.0041, 0.0133], ["C", 0.1654, 0.1725, 0.0136], ["C", 0.3363, 0.5026, 0.0133], ["C", 0.4997, 0.8357, 0.0132], ["C", 0.4975, 0.331, 0.0132], ["C", 0.6655, 0.6671, 0.0134], ["C", 0.8311, 0.9998, 0.0126], ["C", 0.6648, 0.1667, 0.0126], ["C", 0.8327, 0.5017, 0.0145], ["C", 0.0003, 0.8358, 0.0139], ["C", 0.9979, 0.337, 0.0132], ["Si", 0.1666, 0.6674, 0.0553], ["Si", 0.3333, 0.001, 0.0546], ["Si", 0.1668, 0.1681, 0.0546], ["Si", 0.3341, 0.5001, 0.0545], ["Si", 0.5001, 0.8339, 0.0545], ["Si", 0.4991, 0.3326, 0.0544], ["Si", 0.6662, 0.6667, 0.0546], ["Si", 0.8328, 0.9997, 0.0543], ["Si", 0.6662, 0.1666, 0.0543], ["Si", 0.8333, 0.5002, 0.0551], ["Si", 0.0002, 0.8337, 0.0548], ["Si", 0.9996, 0.3338, 0.0545], ["C", 0.1667, 0.5, 0.0684], ["C", 0.3333, 0.8333, 0.0684], ["C", 0.1667, 1.0, 0.0684], ["C", 0.3333, 0.3333, 0.0684], ["C", 0.5, 0.6667, 0.0684], ["C", 0.5, 0.1667, 0.0684], ["C", 0.6667, 0.5, 0.0684], ["C", 0.8333, 0.8333, 0.0684], ["C", 0.6667, 1.0, 0.0684], ["C", 0.8333, 0.3333, 0.0684], ["C", 0.0, 0.6667, 0.0684], ["C", 0.0, 0.1667, 0.0684], ["Si", 0.1667, 0.5, 0.1096], ["Si", 0.3333, 0.8333, 0.1096], ["Si", 0.1667, 1.0, 0.1096], ["Si", 0.3333, 0.3333, 0.1096], ["Si", 0.5, 0.6667, 0.1096], ["Si", 0.5, 0.1667, 0.1096], ["Si", 0.6667, 0.5, 0.1096], ["Si", 0.8333, 0.8333, 0.1096], ["Si", 0.6667, 1.0, 0.1096], ["Si", 0.8333, 0.3333, 0.1096], ["Si", 0.0, 0.6667, 0.1096], ["Si", 0.0, 0.1667, 0.1096], ["C", 0.1667, 0.6667, 0.1233], ["C", 0.3333, 0.0, 0.1233], ["C", 0.1667, 0.1667, 0.1233], ["C", 0.3333, 0.5, 0.1233], ["C", 0.5, 0.8333, 0.1233], ["C", 0.5, 0.3333, 0.1233], ["C", 0.6667, 0.6667, 0.1233], ["C", 0.8333, 0.0, 0.1233], ["C", 0.6667, 0.1667, 0.1233], ["C", 0.8333, 0.5, 0.1233], ["C", 0.0, 0.8333, 0.1233], ["C", 0.0, 0.3333, 0.1233], ["Si", 0.1667, 0.6667, 0.1644], ["Si", 0.3333, 0.0, 0.1644], ["Si", 0.1667, 0.1667, 0.1644], ["Si", 0.3333, 0.5, 0.1644], ["Si", 0.5, 0.8333, 0.1644], ["Si", 0.5, 0.3333, 0.1644], ["Si", 0.6667, 0.6667, 0.1644], ["Si", 0.8333, 0.0, 0.1644], ["Si", 0.6667, 0.1667, 0.1644], ["Si", 0.8333, 0.5, 0.1644], ["Si", 0.0, 0.8333, 0.1644], ["Si", 0.0, 0.3333, 0.1644], ["C", 1.0, 0.5, 0.1779], ["C", 0.1667, 0.8333, 0.1779], ["C", 0.0, 0.0, 0.1779], ["C", 0.1667, 0.3333, 0.1779], ["C", 0.3333, 0.6667, 0.1779], ["C", 0.3333, 0.1667, 0.1779], ["C", 0.5, 0.5, 0.1779], ["C", 0.6667, 0.8333, 0.1779], ["C", 0.5, 1.0, 0.1779], ["C", 0.6667, 0.3333, 0.1779], ["C", 0.8333, 0.6667, 0.1779], ["C", 0.8333, 0.1667, 0.1779], ["Si", 1.0, 0.5, 0.2192], ["Si", 0.1667, 0.8333, 0.2192], ["Si", 0.0, 0.0, 0.2192], ["Si", 0.1667, 0.3333, 0.2192], ["Si", 0.3333, 0.6667, 0.2192], ["Si", 0.3333, 0.1667, 0.2192], ["Si", 0.5, 0.5, 0.2192], ["Si", 0.6667, 0.8333, 0.2192], ["Si", 0.5, 1.0, 0.2192], ["Si", 0.6667, 0.3333, 0.2192], ["Si", 0.8333, 0.6667, 0.2192], ["Si", 0.8333, 0.1667, 0.2192], ["C", 0.1667, 0.6667, 0.2329], ["C", 0.3333, 0.0, 0.2329], ["C", 0.1667, 0.1667, 0.2329], ["C", 0.3333, 0.5, 0.2329], ["C", 0.5, 0.8333, 0.2329], ["C", 0.5, 0.3333, 0.2329], ["C", 0.6667, 0.6667, 0.2329], ["C", 0.8333, 0.0, 0.2329], ["C", 0.6667, 0.1667, 0.2329], ["C", 0.8333, 0.5, 0.2329], ["C", 0.0, 0.8333, 0.2329], ["C", 0.0, 0.3333, 0.2329], ["H", 0.1667, 0.6667, 0.2562], ["H", 0.3333, 0.0, 0.2562], ["H", 0.1667, 0.1667, 0.2562], ["H", 0.3333, 0.5, 0.2562], ["H", 0.5, 0.8333, 0.2562], ["H", 0.5, 0.3333, 0.2562], ["H", 0.6667, 0.6667, 0.2562], ["H", 0.8333, 0.0, 0.2562], ["H", 0.6667, 0.1667, 0.2562], ["H", 0.8333, 0.5, 0.2562], ["H", 0.0, 0.8333, 0.2562], ["H", 0.0, 0.3333, 0.2562], ["O", 0.302, 0.1618, 0.963], ["O", 0.1026, 0.2882, 0.8642], ["O", 0.7044, 0.3427, 0.6296], ["O", 0.7368, 0.9789, 0.6899], ["Ta", 0.3565, 0.8958, 0.9308], ["O", 0.4943, 0.4747, 0.6327], ["O", 0.3069, 0.5528, 0.7727], ["O", 0.288, 0.7587, 0.6889], ["Ta", 0.6488, 0.4672, 0.9353], ["Ta", 0.1685, 0.6523, 0.66], ["Ta", 0.1542, 0.0725, 0.9324], ["O", 0.3386, 0.8178, 0.786], ["O", 0.505, 0.8724, 0.7267], ["Si", 0.6484, 0.4432, 0.8274], ["Ta", 0.804, 0.4718, 0.7072], ["O", 0.3822, 0.4372, 0.8643], ["O", 0.5889, 0.7623, 0.8766], ["O", 0.5542, 0.0722, 0.6898], ["O", 0.7397, 0.9795, 0.9132], ["O", 0.8494, 0.2348, 0.8256], ["O", 0.9017, 0.8492, 0.6767], ["O", 0.6499, 0.8166, 0.9632], ["O", 0.5603, 0.3145, 0.9094], ["O", 0.1935, 0.2321, 0.813], ["Si", 0.1494, 0.3302, 0.6653], ["O", 0.2638, 0.4739, 0.908], ["O", 0.4939, 0.0267, 0.9018], ["O", 0.4328, 0.7705, 0.919], ["O", 0.7652, 0.9156, 0.742], ["O", 0.2631, 0.2248, 0.9029], ["O", 0.6759, 0.3516, 0.9648], ["O", 0.0561, 0.7324, 0.7857], ["Ta", 0.9925, 0.699, 0.9367], ["O", 0.9841, 0.4805, 0.6303], ["O", 0.3644, 0.3286, 0.7587], ["O", 0.5116, 0.2761, 0.6687], ["O", 0.489, 0.0447, 0.6338], ["O", 0.5173, 0.4866, 0.9638], ["O", 0.2619, 0.9899, 0.9162], ["Ta", 0.3723, 0.9355, 0.7135], ["O", 0.7296, 0.5694, 0.686], ["O", 0.6738, 0.3375, 0.7333], ["Si", 0.2146, 0.8533, 0.775], ["Si", 0.6816, 0.1354, 0.8151], ["O", 0.993, 0.3847, 0.9216], ["O", 0.3228, 0.1892, 0.6302], ["O", 0.6407, 0.6268, 0.9168], ["O", 0.134, 0.468, 0.6751], ["O", 0.4555, 0.0897, 0.7442], ["O", 0.3058, 0.6552, 0.632], ["O", 0.7077, 0.8756, 0.6333], ["O", 0.7783, 0.2246, 0.8917], ["O", 0.0195, 0.1399, 0.9184], ["O", 0.1697, 0.8395, 0.9648], ["Ta", 0.6147, 0.7887, 0.9218], ["O", 0.6353, 0.5905, 0.8306], ["O", 0.3961, 0.6767, 0.8255], ["O", 0.9839, 0.6416, 0.6775], ["Ta", 0.5, 0.6221, 0.8502], ["O", 0.0162, 0.0132, 0.9653], ["Si", 0.6242, 0.1868, 0.7514], ["Ta", 0.9948, 0.1785, 0.8298], ["O", 0.829, 0.1666, 0.9637], ["O", 0.6564, 0.9788, 0.8043], ["O", 0.7275, 0.1298, 0.7382], ["O", 0.6667, 0.3825, 0.8573], ["O", 0.1661, 0.6961, 0.9207], ["O", 0.6496, 0.2074, 0.7863], ["Ta", 0.6056, 0.202, 0.8809], ["O", 0.6684, 0.5748, 0.7573], ["O", 0.2522, 0.0129, 0.7878], ["O", 0.1557, 0.7932, 0.6324], ["O", 0.9994, 0.0171, 0.6294], ["O", 0.3138, 0.6623, 0.9659], ["Ta", 0.1725, 0.517, 0.9383], ["O", 0.7828, 0.495, 0.8045], ["O", 0.8489, 0.7991, 0.7896], ["O", 0.4591, 0.5765, 0.7171], ["Si", 0.3942, 0.7037, 0.7902], ["O", 0.9415, 0.1052, 0.7874], ["Ta", 0.867, 0.9925, 0.6609], ["O", 0.8406, 0.5444, 0.9173], ["Si", 0.4098, 0.3275, 0.6527], ["O", 0.0161, 0.5368, 0.9653], ["O", 0.8368, 0.662, 0.9655], ["O", 0.3007, 0.3409, 0.6749], ["Si", 0.8383, 0.3367, 0.645], ["O", 0.0015, 0.8612, 0.9207], ["Si", 0.6772, 0.9748, 0.7221], ["Ta", 0.3246, 0.2138, 0.7914], ["O", 0.834, 0.3512, 0.6797], ["O", 0.0127, 0.1781, 0.6756], ["Si", 0.869, 0.6921, 0.6664], ["O", 0.5748, 0.1144, 0.8422], ["O", 0.8368, 0.19, 0.632], ["O", 0.5561, 0.7397, 0.7782], ["O", 0.901, 0.0004, 0.842], ["Si", 0.2403, 0.3435, 0.8859], ["Ta", 0.8748, 0.1793, 0.9239], ["Ta", 0.4716, 0.5446, 0.7533], ["O", 0.1551, 0.3336, 0.6299], ["Si", 0.4648, 0.1037, 0.6657], ["O", 0.9167, 0.5918, 0.7374], ["Ta", 0.8529, 0.6353, 0.7751], ["Ta", 0.7785, 0.927, 0.7825], ["O", 0.476, 0.989, 0.9636], ["O", 0.4962, 0.3228, 0.812], ["O", 0.8356, 0.666, 0.6321], ["O", 0.2105, 0.8551, 0.7398], ["O", 0.3062, 0.0105, 0.6814], ["O", 0.1652, 0.3683, 0.9644]]}, "structure_after_r2scan": {"lattice_angstrom": [[9.228, 5.328, 0.0], [-9.228, 5.328, 0.0], [0.0, 0.0, 45.956]], "sites_fractional": [["Si", 0.0, 0.4986, 0.5937], ["Si", 0.1649, 0.8262, 0.5978], ["Si", 0.0031, 0.0028, 0.5948], ["Si", 0.1657, 0.3327, 0.595], ["Si", 0.3324, 0.6647, 0.5967], ["Si", 0.3306, 0.1679, 0.5953], ["Si", 0.5004, 0.4959, 0.5974], ["Si", 0.6732, 0.8408, 0.5985], ["Si", 0.497, 0.0075, 0.599], ["Si", 0.6723, 0.3346, 0.5947], ["Si", 0.8347, 0.6674, 0.597], ["Si", 0.8339, 0.1672, 0.5949], ["C", 0.1672, 0.6643, 0.5819], ["C", 0.3292, 0.9982, 0.5839], ["C", 0.1673, 0.1684, 0.5812], ["C", 0.3359, 0.5, 0.5831], ["C", 0.5014, 0.8377, 0.586], ["C", 0.503, 0.3325, 0.5826], ["C", 0.6663, 0.6679, 0.5849], ["C", 0.8349, 0.0022, 0.582], ["C", 0.6657, 0.1649, 0.5824], ["C", 0.8352, 0.5033, 0.5817], ["C", 0.0012, 0.8326, 0.5834], ["C", 0.9994, 0.3326, 0.5814], ["Si", 0.1667, 0.6663, 0.5413], ["Si", 0.3322, 0.9991, 0.5422], ["Si", 0.1667, 0.1669, 0.5409], ["Si", 0.3341, 0.5001, 0.5418], ["Si", 0.5006, 0.8346, 0.5429], ["Si", 0.5007, 0.3332, 0.5415], ["Si", 0.6663, 0.667, 0.5425], ["Si", 0.8332, 0.0004, 0.5413], ["Si", 0.6657, 0.1654, 0.5414], ["Si", 0.8336, 0.5011, 0.541], ["Si", 0.0005, 0.8329, 0.5419], ["Si", 0.9999, 0.3329, 0.5408], ["C", 0.1667, 0.5, 0.5279], ["C", 0.3333, 0.8333, 0.5279], ["C", 0.1667, 1.0, 0.5279], ["C", 0.3333, 0.3333, 0.5279], ["C", 0.5, 0.6667, 0.5279], ["C", 0.5, 0.1667, 0.5279], ["C", 0.6667, 0.5, 0.5279], ["C", 0.8333, 0.8333, 0.5279], ["C", 0.6667, 1.0, 0.5279], ["C", 0.8333, 0.3333, 0.5279], ["C", 0.0, 0.6667, 0.5279], ["C", 0.0, 0.1667, 0.5279], ["Si", 0.1667, 0.5, 0.4867], ["Si", 0.3333, 0.8333, 0.4867], ["Si", 0.1667, 1.0, 0.4867], ["Si", 0.3333, 0.3333, 0.4867], ["Si", 0.5, 0.6667, 0.4867], ["Si", 0.5, 0.1667, 0.4867], ["Si", 0.6667, 0.5, 0.4867], ["Si", 0.8333, 0.8333, 0.4867], ["Si", 0.6667, 1.0, 0.4867], ["Si", 0.8333, 0.3333, 0.4867], ["Si", 0.0, 0.6667, 0.4867], ["Si", 0.0, 0.1667, 0.4867], ["C", 0.1667, 0.6667, 0.473], ["C", 0.3333, 0.0, 0.473], ["C", 0.1667, 0.1667, 0.473], ["C", 0.3333, 0.5, 0.473], ["C", 0.5, 0.8333, 0.473], ["C", 0.5, 0.3333, 0.473], ["C", 0.6667, 0.6667, 0.473], ["C", 0.8333, 0.0, 0.473], ["C", 0.6667, 0.1667, 0.473], ["C", 0.8333, 0.5, 0.473], ["C", 0.0, 0.8333, 0.473], ["C", 0.0, 0.3333, 0.473], ["Si", 0.1667, 0.6667, 0.4319], ["Si", 0.3333, 0.0, 0.4319], ["Si", 0.1667, 0.1667, 0.4319], ["Si", 0.3333, 0.5, 0.4319], ["Si", 0.5, 0.8333, 0.4319], ["Si", 0.5, 0.3333, 0.4319], ["Si", 0.6667, 0.6667, 0.4319], ["Si", 0.8333, 0.0, 0.4319], ["Si", 0.6667, 0.1667, 0.4319], ["Si", 0.8333, 0.5, 0.4319], ["Si", 0.0, 0.8333, 0.4319], ["Si", 0.0, 0.3333, 0.4319], ["C", 1.0, 0.5, 0.4184], ["C", 0.1667, 0.8333, 0.4184], ["C", 0.0, 0.0, 0.4184], ["C", 0.1667, 0.3333, 0.4184], ["C", 0.3333, 0.6667, 0.4184], ["C", 0.3333, 0.1667, 0.4184], ["C", 0.5, 0.5, 0.4184], ["C", 0.6667, 0.8333, 0.4184], ["C", 0.5, 1.0, 0.4184], ["C", 0.6667, 0.3333, 0.4184], ["C", 0.8333, 0.6667, 0.4184], ["C", 0.8333, 0.1667, 0.4184], ["Si", 1.0, 0.5, 0.3772], ["Si", 0.1667, 0.8333, 0.3772], ["Si", 0.0, 0.0, 0.3772], ["Si", 0.1667, 0.3333, 0.3772], ["Si", 0.3333, 0.6667, 0.3772], ["Si", 0.3333, 0.1667, 0.3772], ["Si", 0.5, 0.5, 0.3772], ["Si", 0.6667, 0.8333, 0.3772], ["Si", 0.5, 1.0, 0.3772], ["Si", 0.6667, 0.3333, 0.3772], ["Si", 0.8333, 0.6667, 0.3772], ["Si", 0.8333, 0.1667, 0.3772], ["C", 0.1667, 0.6667, 0.3634], ["C", 0.3333, 0.0, 0.3634], ["C", 0.1667, 0.1667, 0.3634], ["C", 0.3333, 0.5, 0.3634], ["C", 0.5, 0.8333, 0.3634], ["C", 0.5, 0.3333, 0.3634], ["C", 0.6667, 0.6667, 0.3634], ["C", 0.8333, 0.0, 0.3634], ["C", 0.6667, 0.1667, 0.3634], ["C", 0.8333, 0.5, 0.3634], ["C", 0.0, 0.8333, 0.3634], ["C", 0.0, 0.3333, 0.3634], ["H", 0.1667, 0.6667, 0.3402], ["H", 0.3333, 0.0, 0.3402], ["H", 0.1667, 0.1667, 0.3402], ["H", 0.3333, 0.5, 0.3402], ["H", 0.5, 0.8333, 0.3402], ["H", 0.5, 0.3333, 0.3402], ["H", 0.6667, 0.6667, 0.3402], ["H", 0.8333, 0.0, 0.3402], ["H", 0.6667, 0.1667, 0.3402], ["H", 0.8333, 0.5, 0.3402], ["H", 0.0, 0.8333, 0.3402], ["H", 0.0, 0.3333, 0.3402], ["Si", 0.0005, 0.5045, 0.0007], ["Si", 0.1665, 0.8325, 0.0012], ["Si", 0.0011, 0.0008, 0.0001], ["Si", 0.1665, 0.338, 0.0002], ["Si", 0.3304, 0.666, 0.0008], ["Si", 0.3275, 0.1651, 0.9991], ["Si", 0.5022, 0.495, 0.9987], ["Si", 0.6629, 0.828, 0.9988], ["Si", 0.4955, 0.9971, 0.9998], ["Si", 0.6671, 0.3332, 0.0006], ["Si", 0.8335, 0.6658, 0.0014], ["Si", 0.8316, 0.1645, 0.9998], ["C", 0.1666, 0.6673, 0.0151], ["C", 0.3319, 0.0009, 0.0135], ["C", 0.1652, 0.1699, 0.0136], ["C", 0.3367, 0.5009, 0.013], ["C", 0.4992, 0.8326, 0.0131], ["C", 0.4974, 0.3286, 0.0134], ["C", 0.6655, 0.6645, 0.0132], ["C", 0.8309, 0.9969, 0.0125], ["C", 0.6646, 0.1641, 0.0127], ["C", 0.8328, 0.4993, 0.0145], ["C", 0.9999, 0.8335, 0.014], ["C", 0.9974, 0.3338, 0.0132], ["Si", 0.1666, 0.6668, 0.0553], ["Si", 0.3332, 0.0004, 0.0546], ["Si", 0.1667, 0.1676, 0.0546], ["Si", 0.3344, 0.5001, 0.0544], ["Si", 0.4999, 0.8331, 0.0545], ["Si", 0.499, 0.3322, 0.0544], ["Si", 0.6661, 0.6661, 0.0545], ["Si", 0.8327, 0.999, 0.0542], ["Si", 0.666, 0.1659, 0.0544], ["Si", 0.8334, 0.4998, 0.0551], ["Si", 1.0, 0.8333, 0.0549], ["Si", 0.9993, 0.3333, 0.0546], ["C", 0.1667, 0.5, 0.0684], ["C", 0.3333, 0.8333, 0.0684], ["C", 0.1667, 1.0, 0.0684], ["C", 0.3333, 0.3333, 0.0684], ["C", 0.5, 0.6667, 0.0684], ["C", 0.5, 0.1667, 0.0684], ["C", 0.6667, 0.5, 0.0684], ["C", 0.8333, 0.8333, 0.0684], ["C", 0.6667, 1.0, 0.0684], ["C", 0.8333, 0.3333, 0.0684], ["C", 0.0, 0.6667, 0.0684], ["C", 0.0, 0.1667, 0.0684], ["Si", 0.1667, 0.5, 0.1096], ["Si", 0.3333, 0.8333, 0.1096], ["Si", 0.1667, 1.0, 0.1096], ["Si", 0.3333, 0.3333, 0.1096], ["Si", 0.5, 0.6667, 0.1096], ["Si", 0.5, 0.1667, 0.1096], ["Si", 0.6667, 0.5, 0.1096], ["Si", 0.8333, 0.8333, 0.1096], ["Si", 0.6667, 1.0, 0.1096], ["Si", 0.8333, 0.3333, 0.1096], ["Si", 0.0, 0.6667, 0.1096], ["Si", 0.0, 0.1667, 0.1096], ["C", 0.1667, 0.6667, 0.1233], ["C", 0.3333, 0.0, 0.1233], ["C", 0.1667, 0.1667, 0.1233], ["C", 0.3333, 0.5, 0.1233], ["C", 0.5, 0.8333, 0.1233], ["C", 0.5, 0.3333, 0.1233], ["C", 0.6667, 0.6667, 0.1233], ["C", 0.8333, 0.0, 0.1233], ["C", 0.6667, 0.1667, 0.1233], ["C", 0.8333, 0.5, 0.1233], ["C", 0.0, 0.8333, 0.1233], ["C", 0.0, 0.3333, 0.1233], ["Si", 0.1667, 0.6667, 0.1644], ["Si", 0.3333, 0.0, 0.1644], ["Si", 0.1667, 0.1667, 0.1644], ["Si", 0.3333, 0.5, 0.1644], ["Si", 0.5, 0.8333, 0.1644], ["Si", 0.5, 0.3333, 0.1644], ["Si", 0.6667, 0.6667, 0.1644], ["Si", 0.8333, 0.0, 0.1644], ["Si", 0.6667, 0.1667, 0.1644], ["Si", 0.8333, 0.5, 0.1644], ["Si", 0.0, 0.8333, 0.1644], ["Si", 0.0, 0.3333, 0.1644], ["C", 1.0, 0.5, 0.1779], ["C", 0.1667, 0.8333, 0.1779], ["C", 0.0, 0.0, 0.1779], ["C", 0.1667, 0.3333, 0.1779], ["C", 0.3333, 0.6667, 0.1779], ["C", 0.3333, 0.1667, 0.1779], ["C", 0.5, 0.5, 0.1779], ["C", 0.6667, 0.8333, 0.1779], ["C", 0.5, 1.0, 0.1779], ["C", 0.6667, 0.3333, 0.1779], ["C", 0.8333, 0.6667, 0.1779], ["C", 0.8333, 0.1667, 0.1779], ["Si", 1.0, 0.5, 0.2192], ["Si", 0.1667, 0.8333, 0.2192], ["Si", 0.0, 0.0, 0.2192], ["Si", 0.1667, 0.3333, 0.2192], ["Si", 0.3333, 0.6667, 0.2192], ["Si", 0.3333, 0.1667, 0.2192], ["Si", 0.5, 0.5, 0.2192], ["Si", 0.6667, 0.8333, 0.2192], ["Si", 0.5, 1.0, 0.2192], ["Si", 0.6667, 0.3333, 0.2192], ["Si", 0.8333, 0.6667, 0.2192], ["Si", 0.8333, 0.1667, 0.2192], ["C", 0.1667, 0.6667, 0.2329], ["C", 0.3333, 0.0, 0.2329], ["C", 0.1667, 0.1667, 0.2329], ["C", 0.3333, 0.5, 0.2329], ["C", 0.5, 0.8333, 0.2329], ["C", 0.5, 0.3333, 0.2329], ["C", 0.6667, 0.6667, 0.2329], ["C", 0.8333, 0.0, 0.2329], ["C", 0.6667, 0.1667, 0.2329], ["C", 0.8333, 0.5, 0.2329], ["C", 0.0, 0.8333, 0.2329], ["C", 0.0, 0.3333, 0.2329], ["H", 0.1667, 0.6667, 0.2562], ["H", 0.3333, 0.0, 0.2562], ["H", 0.1667, 0.1667, 0.2562], ["H", 0.3333, 0.5, 0.2562], ["H", 0.5, 0.8333, 0.2562], ["H", 0.5, 0.3333, 0.2562], ["H", 0.6667, 0.6667, 0.2562], ["H", 0.8333, 0.0, 0.2562], ["H", 0.6667, 0.1667, 0.2562], ["H", 0.8333, 0.5, 0.2562], ["H", 0.0, 0.8333, 0.2562], ["H", 0.0, 0.3333, 0.2562], ["O", 0.3032, 0.1559, 0.9634], ["O", 0.1093, 0.2544, 0.8619], ["O", 0.7063, 0.3393, 0.6299], ["O", 0.7449, 0.9657, 0.6916], ["Ta", 0.3567, 0.8781, 0.9321], ["O", 0.4951, 0.4698, 0.633], ["O", 0.3291, 0.5371, 0.7719], ["O", 0.2956, 0.7525, 0.6887], ["Ta", 0.6473, 0.4539, 0.9353], ["Ta", 0.1746, 0.6491, 0.6597], ["Ta", 0.1573, 0.0612, 0.9331], ["O", 0.3617, 0.8009, 0.786], ["O", 0.5151, 0.8626, 0.727], ["Si", 0.6624, 0.4319, 0.8281], ["Ta", 0.8161, 0.4671, 0.7075], ["O", 0.3898, 0.4244, 0.8659], ["O", 0.5974, 0.755, 0.8763], ["O", 0.5628, 0.0666, 0.6896], ["O", 0.7542, 0.9687, 0.9134], ["O", 0.8632, 0.2172, 0.8256], ["O", 0.9079, 0.8446, 0.6766], ["O", 0.6484, 0.8094, 0.9632], ["O", 0.5633, 0.2987, 0.9098], ["O", 0.2051, 0.2095, 0.8097], ["Si", 0.1513, 0.3252, 0.6651], ["O", 0.2515, 0.4498, 0.907], ["O", 0.4957, 0.0092, 0.9022], ["O", 0.4351, 0.7541, 0.9185], ["O", 0.7735, 0.8976, 0.7444], ["O", 0.2681, 0.206, 0.9025], ["O", 0.6764, 0.3448, 0.9652], ["O", 0.0791, 0.7081, 0.7873], ["Ta", 0.9922, 0.6892, 0.9371], ["O", 0.9864, 0.478, 0.6305], ["O", 0.3849, 0.3107, 0.7576], ["O", 0.5132, 0.2702, 0.6692], ["O", 0.4914, 0.0404, 0.634], ["O", 0.5171, 0.4796, 0.9636], ["O", 0.2678, 0.9773, 0.9181], ["Ta", 0.3847, 0.9285, 0.7137], ["O", 0.7379, 0.5649, 0.6874], ["O", 0.6917, 0.3278, 0.7337], ["Si", 0.2353, 0.8347, 0.7762], ["Si", 0.6933, 0.1205, 0.8151], ["O", 0.9894, 0.3766, 0.922], ["O", 0.3251, 0.1847, 0.6304], ["O", 0.6402, 0.6145, 0.9164], ["O", 0.1383, 0.4641, 0.6751], ["O", 0.4687, 0.0831, 0.745], ["O", 0.311, 0.653, 0.632], ["O", 0.709, 0.8732, 0.6335], ["O", 0.7803, 0.2083, 0.8918], ["O", 0.0331, 0.1446, 0.9193], ["O", 0.1666, 0.8303, 0.9652], ["Ta", 0.6197, 0.779, 0.9217], ["O", 0.6519, 0.5797, 0.8323], ["O", 0.4039, 0.6512, 0.8256], ["O", 0.9899, 0.6377, 0.6777], ["Ta", 0.5122, 0.6075, 0.8512], ["O", 0.0158, 0.0067, 0.9651], ["Si", 0.639, 0.1764, 0.7516], ["Ta", 0.0066, 0.1583, 0.826], ["O", 0.8276, 0.159, 0.9639], ["O", 0.6679, 0.9646, 0.8039], ["O", 0.7391, 0.1152, 0.739], ["O", 0.674, 0.3662, 0.8579], ["O", 0.1653, 0.6848, 0.9207], ["O", 0.6632, 0.1962, 0.7867], ["Ta", 0.6068, 0.183, 0.8811], ["O", 0.689, 0.558, 0.7589], ["O", 0.2727, 0.9922, 0.7901], ["O", 0.159, 0.7906, 0.6327], ["O", 0.0026, 0.0132, 0.6296], ["O", 0.3123, 0.6633, 0.9653], ["Ta", 0.1713, 0.5061, 0.9377], ["O", 0.801, 0.4834, 0.8064], ["O", 0.8816, 0.7901, 0.7879], ["O", 0.4902, 0.5672, 0.7175], ["Si", 0.4143, 0.6848, 0.7905], ["O", 0.9525, 0.1021, 0.7838], ["Ta", 0.8691, 0.986, 0.6608], ["O", 0.8394, 0.534, 0.9178], ["Si", 0.4121, 0.3221, 0.6528], ["O", 0.0162, 0.5302, 0.9652], ["O", 0.8398, 0.6589, 0.9656], ["O", 0.3014, 0.3337, 0.675], ["Si", 0.8407, 0.3333, 0.6447], ["O", 0.0047, 0.8533, 0.9207], ["Si", 0.6892, 0.9582, 0.7242], ["Ta", 0.3449, 0.1947, 0.7902], ["O", 0.8391, 0.345, 0.6795], ["O", 0.0136, 0.1736, 0.6754], ["Si", 0.8728, 0.686, 0.6667], ["O", 0.5868, 0.0993, 0.8422], ["O", 0.8381, 0.1863, 0.6319], ["O", 0.5783, 0.7195, 0.7806], ["O", 0.8987, 0.9696, 0.8325], ["Si", 0.2419, 0.3226, 0.8854], ["Ta", 0.8784, 0.1698, 0.9246], ["Ta", 0.4936, 0.5265, 0.7534], ["O", 0.157, 0.3303, 0.6298], ["Si", 0.4704, 0.0986, 0.6661], ["O", 0.9365, 0.5801, 0.7377], ["Ta", 0.877, 0.6202, 0.7761], ["Ta", 0.7981, 0.9125, 0.7851], ["O", 0.4767, 0.9822, 0.9639], ["O", 0.5097, 0.3145, 0.8121], ["O", 0.8357, 0.66, 0.6326], ["O", 0.2276, 0.8421, 0.7412], ["O", 0.3141, 0.0046, 0.6828], ["O", 0.1675, 0.3659, 0.9648]]}, "definitions": "The barrier for holes is the channel's valence edge less the insulator's, and that for electrons is the insulator's conduction edge less the channel's. By our own rule, the glass's valence edge passes over one filled level for every 20 anions, which in oxides usually puts it 0.2 to 0.7 eV under the highest, and with nitrogen can put it further. Its conduction edge passes over up to as many empty levels that are spread over fewer than ten atoms.", "run_times": ["r²SCAN and HSE06 on the channel's crystal (8 atoms): 8 s on 16 vCPUs (Intel Xeon).", "melt, quench and vibrations of the glass with PET-MAD, 6 runs (99 atoms): 1,942 to 2,043 s each on 4 vCPUs (AMD EPYC).", "r²SCAN relaxation of the glass in the DFT code, 6 runs (99 atoms): 217 to 488 s each on 16 vCPUs (AMD EPYC, Intel Xeon).", "levels of the glass in the DFT code, once with HSE06 and twice with dielectric-dependent PBE0, 6 runs (99 atoms): 219 to 528 s each on 16 vCPUs (AMD EPYC, Intel Xeon).", "melt and quench of the insulator on the channel with PET-MAD, 10 runs (279 atoms): 925 to 2,031 s each on 16 vCPUs (AMD EPYC, Intel Xeon).", "r²SCAN relaxation of the stack in the DFT code, 10 runs (375 atoms): 217 to 557 s each on 16 vCPUs (AMD EPYC, Intel Xeon)."]}